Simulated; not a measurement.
{"formula": "C5H8N4O", "space_group": "P2_1/c", "property": "relaxed structure and formation energy", "method": {"name": "r²SCAN+rVV10", "program": "dft", "known_error": "On molecular and organic crystals with hydrogen in our tests, none with a Hubbard U, it put 14 formation energies 0.1 eV per atom below their measured enthalpies, and made volumes 5% too small, on average. Its competing phases and elements may have used any of our builds. Put on one zero, their energies agreed within 0.13 meV per atom in nine of ten, but about one magnetic run in fifty ended in another state."}, "notes": ["The hull is built from a list of measured and predicted phases of these elements, in the same method. Most of those were relaxed by a learned potential and then loosely by DFT, which in a few left the potential's cell as it was.", "The formation energy leaves out zero-point energy, which matters with so much hydrogen, and in our tests those of compounds rich in N–H bonds lay 0.06 to 0.19 eV per atom below their measured enthalpies.", "The cohesive energy is relative to free atoms, and not to free molecules.", "An organic compound can lie far above the hull and still keep, since its bonds change only over high barriers.", "The groups are judged by their atoms' distances, and leave out bonds to metals.", "A label such as C1 counts that element's sites, in the structure's order.", "The formation energy is relative to graphite, H₂ molecules, O₂ molecules and N₂ molecules.", "Our list of phases has no other structure of this formula, so none was compared.", "In a crystal of molecules, the gap in r²SCAN+rVV10 was typically 35 to 45% narrower than by G₀W₀ in our tests."], "structure": {"cell": {"a": 5.833, "b": 12.454, "c": 9.876, "beta": 112.5}, "sites": [["C", "4e", 0.01, 0.0267, 0.2132], ["C", "4e", 0.2195, 0.7363, 0.6103], ["C", "4e", 0.4349, 0.6679, 0.6381], ["C", "4e", 0.4639, 0.1178, 0.7258], ["C", "4e", 0.4669, 0.1477, 0.968], ["H", "4e", 0.0296, 0.167, 0.5381], ["H", "4e", 0.1277, 0.5308, 0.2377], ["H", "4e", 0.0755, 0.5491, 0.4018], ["H", "4e", 0.0855, 0.5539, 0.7229], ["H", "4e", 0.1254, 0.175, 0.3025], ["H", "4e", 0.1931, 0.7172, 0.9024], ["H", "4e", 0.3129, 0.1188, 0.2255], ["H", "4e", 0.3216, 0.0777, 0.3912], ["O", "4e", 0.1212, 0.7423, 0.7029], ["N", "4e", 0.1315, 0.7075, 0.9851], ["N", "4e", 0.2104, 0.1047, 0.289], ["N", "4e", 0.3815, 0.077, 0.6107], ["N", "4e", 0.3934, 0.1324, 0.0604]], "relaxed_in": "r²SCAN+rVV10", "before_relaxation": {"source": "a measured one from the Crystallography Open Database", "space_group": "P2_1/c", "cell": {"a": 5.845, "b": 12.814, "c": 9.95, "beta": 111.25}, "sites": [["C", "4e", 0.0157, 0.0252, 0.2258], ["C", "4e", 0.2187, 0.7348, 0.6116], ["C", "4e", 0.4329, 0.6701, 0.6399], ["C", "4e", 0.4672, 0.1224, 0.7243], ["C", "4e", 0.4669, 0.1482, 0.9665], ["H", "4e", 0.018, 0.1778, 0.533], ["H", "4e", 0.0838, 0.5184, 0.2138], ["H", "4e", 0.0892, 0.5468, 0.3715], ["H", "4e", 0.0922, 0.542, 0.721], ["H", "4e", 0.128, 0.1648, 0.304], ["H", "4e", 0.186, 0.7225, 0.924], ["H", "4e", 0.295, 0.118, 0.225], ["H", "4e", 0.317, 0.088, 0.382], ["O", "4e", 0.1194, 0.7435, 0.7037], ["N", "4e", 0.1301, 0.7135, 0.986], ["N", "4e", 0.2087, 0.1045, 0.2888], ["N", "4e", 0.3864, 0.0837, 0.6118], ["N", "4e", 0.3923, 0.1317, 0.0567]]}}, "values": {"formation_energy_eV_per_atom": -0.192, "energy_above_hull_meV_per_atom": 177, "cohesive_energy_eV_per_atom": 4.6, "band_gap_eV": 4.16, "gap_is_direct": false, "least_direct_gap_eV": 4.19, "density_g_per_cm3": 1.4, "volume_Å3_per_atom": 9.21, "magnetic_order": "none", "covalent_groups_of_non_metals_per_formula_unit": {"CH6N": 1, "C4H2N3O": 1}, "dimensions_of_bonding": 0, "is_polar": false, "nearest_neighbours_Å": {"H–N": 1.01, "C–H": 1.09, "C–N": 1.16, "C–O": 1.25, "C–C": 1.39}, "neighbours": {"C1": "3 H at 1.09 Å and 1 N at 1.48 Å", "C2": "1 O at 1.25 Å, 1 N at 1.34 Å and 1 C at 1.45 Å", "C3": "3 C (1 at 1.39, 1 at 1.40 and 1 at 1.45 Å)", "C4 and C5": "1 N at 1.16 to 1.17 Å and 1 C at 1.39 to 1.40 Å (N–C–C 177 to 179°)", "H1 and H8": "1 N at 1.01 to 1.03 Å, facing 1 N at 2.06 to 2.20 Å (N–H···N 146 to 174°)", "H2, H3 and H4": "1 C at 1.09 Å", "H5 and H6": "1 N at 1.02 to 1.04 Å, facing 1 O at 1.75 to 1.88 Å (N–H···O 149 to 156°)", "H7": "1 N at 1.03 Å, facing 1 N at 1.87 Å (N–H···N 160°)", "O": "1 C at 1.25 Å", "N1": "2 H at 1.01 and 1.02 Å (117° apart) and 1 C at 1.34 Å", "N2": "3 H (2 at 1.03 and 1 at 1.04 Å) and 1 C at 1.48 Å", "N3 and N4": "1 C at 1.16 to 1.17 Å"}, "lowest_mixture_of_other_formulas": [{"formula": "NH4CH2O2N", "space_group": "Ibam", "share_of_atoms": 0.306, "formation_energy_eV_per_atom": -0.731, "structure_is_from": "the Materials Project"}, {"formula": "C3H6N6", "space_group": "P2_1/c", "share_of_atoms": 0.278, "formation_energy_eV_per_atom": -0.23}, {"formula": "NH3", "space_group": "P2_13", "share_of_atoms": 0.222, "formation_energy_eV_per_atom": -0.365, "structure_is_from": "the Materials Project"}, {"formula": "C", "share_of_atoms": 0.194}], "energy_above_that_mixture_meV_per_atom": 177}, "measured": ["The calculation began from the structure of COD 7200458 (doi:10.1039/b815926b).", "Measured: volume 8.95 Å³/atom (100 K, diffraction).", "Measured: volume 9.65 Å³/atom (123 K, diffraction)."], "notes_on_the_results": {"notes": ["DFT reaches this structure both by itself and after a learned potential has taken the relaxation's first steps. No distortion of lower symmetry was looked for, except any that an order of spins or orbitals brings, so the crystal may be unstable against one.", "The strongest bonds, judged by their lengths, form separate C₄H₂ON₃ and CH₃NH₃ groups, and the shortest contact between those is H–O at 1.75 Å. Between atoms other than H it is O–N at 2.74 Å.", "The relaxed crystal is itself among the listed phases, and the Materials Project or the COD lists a sample in its space group.", "No moments survive from a start with parallel spins.", "The band gap is indirect, from a point near k = (0.02, 0, −0.27) to the zone-boundary point k = (0.5, 0, 0). The least direct gap lies at Γ. Here k is in the reciprocal axes of the conventional cell."]}, "run_times": {"relaxation_and_ground_state": ["The learned potential PET-MAD, first guess at the structure, which DFT may not use (72 atoms): 75 s on 4 vCPUs (AMD EPYC).", "r²SCAN+rVV10 single point, 2 runs (72 atoms, spin-polarised): 11 s (20 k-points) and 23 s (12 k-points) on 16 vCPUs.", "r²SCAN+rVV10 relaxation, 5 runs (72 atoms): from 13 s (12 k-points, 7 steps) to 23 s (12 k-points, 14 steps) on 16 vCPUs, summing to 85 s.", "r²SCAN+rVV10 single point with band energies, 2 runs (72 atoms, 20 k-points): 14 s (bands at 33 k-points) and 19 s (bands at 65 k-points) on 16 vCPUs (AMD EPYC).", "Together these used 46 vCPU-minutes."]}}